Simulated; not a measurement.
{"formula": "Ru5GeSi4", "space_group": "P4/mmm", "property": "band gap", "method": {"name": "HSE06, without phonons or spin–orbit coupling", "program": "dft", "known_error": "In our tests HSE06 closed several narrow gaps, of up to 0.3 eV, and an optical one of 0.75 eV. A zero can also be false where the real crystal has a lower symmetry."}, "structure": {"cell": {"a": 2.929, "c": 14.698}, "sites": [["Ru", "1a", 0, 0, 0], ["Ru", "2g", 0, 0, 0.1974], ["Ru", "2g", 0, 0, 0.3943], ["Ge", "1d", 0.5, 0.5, 0.5], ["Si", "2h", 0.5, 0.5, 0.099], ["Si", "2h", 0.5, 0.5, 0.297]], "relaxed_in": "r²SCAN", "starting_structure": "a calculated one from the Alexandria database"}, "values": {"band_gap_eV": 0.0}, "ground_state": {"method": "r²SCAN", "program": "dft", "energy_above_hull_meV_per_atom": 25, "band_gap_eV": 0.0, "magnetic_order": "none"}, "run_times": {"this_property": ["HSE06 single point with band energies (10 atoms, 162 k-points, bands at 8 k-points): 23 s on 16 vCPUs (AMD EPYC)."]}}